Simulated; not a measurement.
{"formula": "Ni2Pd", "space_group": "Fd-3m", "property": "plasma frequency and Fermi velocity", "method": {"name": "r²SCAN", "program": "The DFT code and BoltzTraP2 26.3.1", "known_error": "In our tests on 28 metals, its plasma frequencies missed the measured ones by 13% in the median and were mostly too high, most of all in the magnets Fe and FeSn, at 1.7 and 2.6 times the measured."}, "notes": ["BoltzTraP2 interpolated the bands from 624 irreducible k-points. The sums over the Fermi surface are at 300 K, without spin–orbit coupling. The plasma frequency is Drude's, unscreened. All electrons are taken to have one mean free path λ, which isn't calculated. Correlations that make electrons heavier are left out.", "These are the figures of the magnetic order that is given, and can change much with that order.", "The remaining notes are on the crystal's structure and ground state.", "r²SCAN can give a metal moments that are too large, or that the real one lacks, and can choose the wrong order."], "caution": "The crystal's structure or ground state is in some doubt; see the notes after the results.", "structure": {"origin_choice": 2, "cell": {"a": 6.624}, "sites": [["Ni", "16c", 0, 0, 0], ["Pd", "8b", 0.375, 0.375, 0.375]], "relaxed_in": "r²SCAN", "starting_structure": "a calculated one from the Alexandria database"}, "values": {"plasma_frequency_eV": 4.74, "rms_fermi_velocity_1e5_m_per_s": 2.89, "resistivity_times_mean_free_path_1e-16_ohm_m2": 9.02, "spin_polarisation_of_current_percent": 36}, "ground_state": {"method": "r²SCAN", "program": "dft", "energy_above_hull_meV_per_atom": 81, "magnetic_order": "ferromagnetic"}, "notes_on_the_results": {"notes": ["The mean plasma frequency is 3.91 eV for the majority spin and 2.69 eV for the minority spin, which add in squares. In these sums the two spins have 0.13 and 1.12 states per eV and atom, with root-mean-square velocities of 7.39 and 1.73 × 10⁵ m/s. With one relaxation time, the current's spin polarisation is 36%, in favour of the majority spin.", "The remaining notes are on the crystal's structure and ground state.", "Another structure of this formula, one from Alexandria in space group I4/mmm, lies 34 meV per atom below the crystal."]}, "run_times": {"this_property": ["r²SCAN single point with band energies, 2 runs (6 atoms, 12×12×12 k-mesh, spin-polarised): 18 s (bands at 45 k-points) and 28 s (bands at 104 k-points) on 4 vCPUs (AMD EPYC).", "r²SCAN single point with band energies, 6 runs (6 atoms, 12×12×12 k-mesh, spin-polarised): from 11 s (bands at 312 k-points) to 22 s (bands at 320 k-points) on 16 vCPUs (AMD EPYC), summing to 94 s.", "BoltzTraP2, band interpolation and Boltzmann transport, 4 runs (6 atoms): from 33 s (16 bands, 45 irreducible k-points) to 40 s (17 bands, 624 irreducible k-points) on 4 vCPUs (AMD EPYC), summing to 2.5 min.", "Together these used 38 vCPU-minutes."]}}